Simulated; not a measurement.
{"film": "amorphous In–Ga–Zn oxide (In:Ga:Zn = 1:3:2)", "defect": "one added H", "method": "Plane-wave PAW DFT in VASP 6.6.1, with the potentials In_d, Ga_d_GW, Zn, O and H, at 450 eV, in a periodic amorphous cell of about 72 metal atoms, made self-consistent at the one k-point (¼, ¼, ¼). Each run begins with a rough one in PBEsol, which in a charged cell gives a BRMIX warning, as it starts from neutral atoms. Every run is a single point at a structure that r²SCAN relaxed in our DFT code, in a cell that a learned potential had quenched. A defect's structure is a minimum from a search about one site. It needn't be the lowest there, nor its charge the stable one. The cell has one defect for about 100 O, and a uniform background cancels any charge. Its O are matched to the perfect film's by the least movement, which also names any vacant site, and a distance from the defect is from the nearest of that site and its H. r²SCAN and LAK are meta-GGAs, and HSE06 is a screened hybrid. A shift is a core electron's binding energy, as XPS sees it, less its element's mean in the perfect cell. An initial-state shift has no hole, and is that of the depth of r²SCAN's 1s level, for the metals too. A shift with the hole comes from the cost in total energy of taking an electron from one atom's O 1s, In 3d, Ga 2p or Zn 2p shell and out of the cell, while the valence electrons relax, without spin, and the atoms and the other core electrons are held. That cost less the 1s level's depth is set against its mean over eight O, or two atoms of that metal, drawn at random from the perfect cell, and the difference is added to the initial-state shift. A defect's cell is aligned with the perfect one on the levels of the half of the atoms that lie furthest from the defect. The atoms described are any hydroxyl's O, the nearest metal to any H on metal and, where electrons are trapped, the nearby metal or pair of metals whose spheres gain most s electrons in r²SCAN. Beside an H, those must also match the metals that hold the electrons in our DFT code. If that leaves no O or no metal, the most changed one is added, which is that within 4 Å whose 1s level the defect moves most, up or down. In, Ga and Zn count as bonded to O within 2.65, 2.35 and 2.5 Å, and to H within 2.45, 2.2 and 2.25, and H to O within 1.3.", "film's_making": "The film is modelled by 8 cubic, periodic and stoichiometric cells of 168 atoms, with no surface and no hydrogen of their own. A learned potential cooled each from a melt, at 10 K/ps from 1,900 to 700 K, at no pressure. r²SCAN relaxed the cells to zero pressure, though a cube keeps a shear stress of about 1 GPa, and aged them: it put a vacancy (neutral, and +2) or a proton at each O, or a hydride beside each metal atom, relaxed, undid that and relaxed again, and kept any form that was over 0.04 eV lower with no O–O or metal–metal bond. A wider search can still find lower ones. A sputtered or ALD film isn't made so, and its structure may differ.", "known_errors": "An initial-state shift can have the wrong sign beside a defect: in our first 450 or so defects, r²SCAN's hole added 0.4 to 1.0 eV at a hydroxyl, and took 0.3 to 1.0 eV from a metal with trapped electrons, 0.2 ± 0.1 from a hydride's metal and 0.1 ± 0.2 from an O beside a vacancy. Beside a charged defect that was alone, with no free carriers, the shifts would be roughly 0.2 eV higher for each positive charge and lower for each negative one, which can be 100% of them, and that isn't added. The few drawn atoms leave the zero of the shifts with a hole unsure by about 0.04 eV, or 8% of a shift of 0.5 eV. In five defects' cells, a cutoff of 600 eV or four k-points moved r²SCAN's shifts by at most 0.01 eV, or 2% of their mean size. Between gases, such shifts were within about 5% of those of PySCF with all electrons, though each metal had only two or three gases. No larger cell was tried, and no second code has repeated a film.", "lab_check": "Against hydroxyls' measured O 1s shifts in eight crystalline hydroxides and oxyhydroxides, r²SCAN's were 14% (0.16 eV) off on average, mostly too small, which passes our bar of 25%. LAK's and HSE06's were 12% off. In amorphous InGaZnO₄, ZnGa₂O₄ and ZnAl₂O₄, seven separations of O 1s from a metal's line, less the same in that metal's own oxide, were 92% (0.23 eV) off in r²SCAN, which misses that bar, though the sources themselves scatter by 0.1 to 0.3 eV. The shifts of metal–metal bonds in GaSe and InSe had the right sign and were 33% too small, but are too few for a test. No shift at a vacancy or a hydride was checked.", "series": "XPS shifts: added H atoms in amorphous In–Ga–Zn oxide (In:Ga:Zn = 1:3:2)", "cell": {"name": "cell 5, site 123", "atoms_with_no_defect": "In12 Ga36 Zn24 O96", "side_Å": 12.89, "film's_density_g/cm³": 5.48}, "charge": "−1", "hydrogen_is": "H on metal", "atoms_within_4_Å_of_the_defect_or_described_below,_by_their_numbers_in_this_cell,_xyz_in_Å": "H 168: 0.00 0.00 0.00; Ga 35: 1.15 1.05 1.06; In 3: -1.22 1.19 -0.80; Zn 64: 0.61 -1.84 -0.24; O 134: 1.93 -0.78 1.05; O 145: -0.30 2.28 0.82; O 74: -1.36 -1.06 -1.76; O 127: 1.40 -1.08 -2.00; O 143: 2.00 1.75 -0.69; O 141: -1.10 -2.44 0.65; O 167: 0.15 0.48 2.84; O 123: -0.10 1.17 -2.72; Ga 17: 2.30 0.55 -2.04; O 122: -3.05 0.77 0.34; Ga 15: -0.24 -0.66 -3.22; Zn 61: -1.11 2.01 2.52; Ga 27: -2.06 -2.56 -0.97; Zn 67: 1.38 -1.14 2.97; Ga 19: -3.50 -0.85 1.16; O 156: 2.50 1.97 2.04; Zn 48: -1.22 -0.66 3.66; O 128: -1.93 2.93 -1.91", "about_this_form": ["This form came from a search for H on metal, which usually isn't the lowest at this charge: in r²SCAN a hydroxyl beside a metal–metal bond is often lower."], "atoms": [{"line": "O 1s of atom 145", "is": "the most changed O within 4 Å", "neighbours_(and_how_many_O_each_metal_has)": "Zn at 1.90 Å (4 O), Ga at 1.91 Å (5 O), In at 2.16 Å (5 O)", "from_the_defect_Å": 2.44, "in_the_perfect_film": "Ga at 1.82 Å (4 O), Zn at 1.94 Å (4 O), In at 2.08 Å (5 O)", "moved_from_there_Å": 0.8, "initial-state_shift_in_r²SCAN_eV": -0.81, "of_which_the_change_from_the_perfect_film_eV": -0.82, "shift_with_the_hole_eV": {"r²SCAN": -1.02, "LAK": -1.03, "HSE06": -1.04}}, {"line": "Ga 2p of atom 35", "is": "the nearest metal to an H on metal", "neighbours": "O at 1.91, 1.91, 1.99, 2.06 and 2.12 Å; H at 1.88 Å; nearest metal Zn at 2.86 Å", "from_the_defect_Å": 1.88, "in_the_perfect_film": "O at 1.82, 1.84, 1.88 and 1.90 Å; nearest metal Zn at 3.04 Å", "moved_from_there_Å": 0.39, "initial-state_shift_in_r²SCAN_eV": -0.06, "of_which_the_change_from_the_perfect_film_eV": -0.33, "shift_with_the_hole_eV": {"r²SCAN": -0.27, "LAK": -0.23, "HSE06": -0.29}}], "other_atoms_within_4_Å": {"columns": "the atom (and its neighbours), its distance from the defect in Å, its initial-state shift in r²SCAN, and the change in that from the perfect film, in eV", "rows": ["In 3 (5 O and 1 H, was 5 O) 1.89 0.24 -0.20", "Zn 64 (4 O and 1 H, was 5 O) 1.96 0.30 -0.07", "O 134 (InGaZn2) 2.33 0.06 -0.63", "O 74 (InGa2, was InGa2Zn) 2.46 -0.54 -0.68", "O 127 (Ga2Zn2) 2.67 0.29 -0.28", "O 143 (Ga3) 2.75 0.26 -0.48", "O 141 (Ga2Zn) 2.76 -0.21 -0.07", "O 167 (GaZn4, was Zn4) 2.89 -0.53 0.14", "O 123 (InGa2) 2.96 -0.04 -0.10", "Ga 17 (4 O) 3.12 0.27 -0.20", "O 122 (InGa2) 3.16 0.62 -0.08", "Ga 15 (5 O) 3.29 -0.21 -0.22", "Zn 61 (4 O) 3.41 -0.21 0.02", "Ga 27 (4 O) 3.42 -0.18 -0.21", "Zn 67 (4 O) 3.47 0.25 0.01", "Ga 19 (4 O) 3.78 0.28 -0.06", "O 156 (InGa2) 3.78 -0.09 -0.16", "Zn 48 (4 O) 3.92 -0.14 0.09", "O 128 (In2Ga) 3.99 -0.09 -0.15"]}, "initial-state_shifts_in_r²SCAN_of_the_cell's_96_O": {"mean_change_from_the_perfect_film_of_the_11_within_4_Å_eV": -0.3, "greatest_eV": {"here": 0.99, "at_the_same_sites_in_the_perfect_film": 1.03}, "number_over_+0.8_eV": {"here": 2, "at_the_same_sites_in_the_perfect_film": 2}}, "rough_addition_to_the_shifts_beside_the_defect_if_it_were_alone,_with_no_background_or_free_carriers,_as_a_point_charge_in_the_film's_calculated_static_permittivity_eV": -0.23, "mean_seconds_for_one_hole_on_16_vCPUs,_with_the_last_two_starting_from_r²SCAN's_orbitals": {"the start in PBEsol": 320, "r²SCAN": 624, "LAK": 569, "HSE06": 3668}, "run_times": ["r²SCAN ground state, with core levels and field gradients, in VASP, 2 runs (168 to 169 atoms): 504 to 636 s each on 16 vCPUs (Intel Xeon).", "single points with a core hole in r²SCAN, then LAK, then HSE06, in VASP, 2 runs (169 atoms): 4,217 to 6,147 s each on 16 vCPUs (AMD EPYC, Intel Xeon).", "LAK ground state, with core levels and field gradients, in VASP (169 atoms): 954 s on 16 vCPUs (AMD EPYC).", "HSE06 ground state, with core levels and field gradients, in VASP (169 atoms): 3,904 s on 16 vCPUs (Intel Xeon)."]}